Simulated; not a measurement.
{"formula": "Ir2FeAl", "space_group": "P4/mmm", "property": "plasma frequency and Fermi velocity", "method": {"name": "r²SCAN", "program": "The DFT code and BoltzTraP2 26.3.1", "known_error": "In our tests on 28 metals, its plasma frequencies missed the measured ones by 13% in the median and were mostly too high, most of all in the magnets Fe and FeSn, at 1.7 and 2.6 times the measured."}, "notes": ["BoltzTraP2 interpolated the bands from 354 irreducible k-points. The sums over the Fermi surface are at 300 K, without spin–orbit coupling. The plasma frequency is Drude's, unscreened. All electrons are taken to have one mean free path λ, which isn't calculated. Correlations that make electrons heavier are left out.", "These are the figures of the magnetic order that is given, and can change much with that order.", "The remaining notes are on the crystal's structure and ground state.", "r²SCAN puts the magnetic metals Cr, Fe and Co too low in energy beside many of their compounds, so one that has been made can seem unstable, most of all where that element is among its competing phases.", "r²SCAN can give a metal moments that are too large, or that the real one lacks, and can choose the wrong order."], "structure": {"cell": {"a": 2.996, "c": 6.018}, "sites": [["Ir", "2g", 0, 0, 0.2523], ["Fe", "1c", 0.5, 0.5, 0], ["Al", "1d", 0.5, 0.5, 0.5]], "relaxed_in": "r²SCAN", "starting_structure": "a calculated one from the Alexandria database"}, "values": {"plasma_frequency_eV": 4.85, "rms_fermi_velocity_1e5_m_per_s": 6.78, "resistivity_times_mean_free_path_1e-16_ohm_m2": 16.6, "lowest_plasma_frequency_eV": 3.78, "highest_plasma_frequency_eV": 5.3, "resistivity_times_mean_free_path_along_best_axis_1e-16_ohm_m2": 13.4, "resistivity_times_mean_free_path_along_worst_axis_1e-16_ohm_m2": 31.9, "spin_polarisation_of_current_percent": 22}, "ground_state": {"method": "r²SCAN", "program": "dft", "energy_above_hull_meV_per_atom": 29, "magnetic_order": "ferromagnetic"}, "notes_on_the_results": {"notes": ["The plasma frequency is 5.30 eV in the ab plane and 3.78 along c, with a root mean square of 4.85.", "The resistivity times λ is 13.4 × 10⁻¹⁶ Ω m² in the ab plane and 31.9 along c, with a harmonic mean of 16.6.", "The mean plasma frequency is 3.78 eV for the majority spin and 3.03 eV for the minority spin, which add in squares. In these sums the two spins have 0.07 and 0.20 states per eV and atom, with root-mean-square velocities of 10.5 and 4.91 × 10⁵ m/s. With one relaxation time, the current's spin polarisation is 22%, in favour of the majority spin.", "The remaining notes are on the crystal's structure and ground state.", "The crystal lies 29 meV per atom above another structure of this formula, one from our own calculations in space group P4/mmm too but with its atoms arranged differently."]}, "run_times": {"this_property": ["r²SCAN single point with band energies, 3 runs (4 atoms, 3,872 k-points, spin-polarised): from 5 s (bands at 354 k-points) to 15 s (bands at 135 k-points) on 16 vCPUs, summing to 30 s.", "BoltzTraP2, band interpolation and Boltzmann transport, 2 runs (4 atoms, 10 bands): 23 s (135 irreducible k-points) and 24 s (354 irreducible k-points) on 4 vCPUs (Intel Xeon).", "Together these used 11 vCPU-minutes."]}}